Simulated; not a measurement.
{"series": "A molecule breaks one of a surface atom's bonds (the etchant: H₂O; the surface: Si(100)-(2×1), with one I on each dimer atom; the site: 1; the bond: to I; the atom's end groups: I; the atom's bonds to the solid: 3)", "what_changes": "the proton's relay", "about": "These values are gathered from the members' own records, and the series may have further members that aren't given here. A pair of members is compared in the methods that have both. The methods disagree on it if two put it in opposite orders, each by more than any stated margin, and it's otherwise too close to tell if one is within that margin. Signs are counted likewise. A percentage is null where the mean size is within the margin. Agreement between methods doesn't show that they're right.", "quantities": [{"quantity": "the barrier from the lowest earlier minimum on the surface to the saddle, in eV", "methods_and_checks": ["Plane-wave PAW DFT on slabs in VASP 6.6.1, with no zero-point terms. A learned potential proposed the structures, r²SCAN+rVV10 converged them, and any other method is a single point on those. Where 17 saddles from the same search were set against experiments, mostly for small molecules on silicon and metals, r²SCAN+rVV10's energy from the gas was off by 0.38 eV on average (70% of their mean size), and too low in 16. Against seven measured activation energies of eliminations from silanes, halodisilanes and germanes in the gas, r²SCAN+rVV10 with zero-point terms was off by 0.18 eV on average (8%), and missed our mark on the changes between like reactions (0.28 eV off, or about 100% of their mean size). On those molecules ωB97M-V (7%) and CCSD(T) (5%) met our marks. The highest step of one atom's removal didn't predict the measured activation energies of eight whole etches of Si and SiO₂, and missed our mark. Three of those, all by halogens or their atoms, had a stage for which no path to a stable product was found, and the other five were off by 0.8 eV on average (about 80%). These checks, and any counts of repeated searches, are from calculations in our DFT code, another code. The quickest 26 of 28 steps that were searched afresh in both codes had the same sort of outcome, though in one a search found only a part of the path. Their r²SCAN+rVV10 barriers and other energies differed by a mean 0.018 eV (under 2%), and by at most 0.05 eV but for two reaction energies (0.13 and 0.28 eV), whose searches probably found different products. The other 2 weren't compared. RPBE has no dispersion term, so can put a state that dispersion binds, as it does a large adsorbed molecule, far too high. The methods' agreement is therefore also counted without it. A value “on a cluster” is a hybrid's on the slab, corrected to the named method on a cluster that is cut from it, and so isn't independent of that hybrid's."], "members": [{"member": "H₂O", "note": "Its own record lists a doubt. Its layer is crowded, and the value includes that strain or its relief.", "r²SCAN+rVV10": 1.02, "CCSD(T) on a cluster": 1.37, "HSE06-D3(BJ)": 1.18, "rev-vdW-DF2": 1.01, "RPBE": 1.77, "ωB97M-V on a cluster": 1.21}, {"member": "none", "note": "Its own record lists a doubt. Its layer is crowded, and the value includes that strain or its relief.", "r²SCAN+rVV10": 0.93, "CCSD(T) on a cluster": 1.17, "HSE06-D3(BJ)": 1.06, "rev-vdW-DF2": 0.86, "RPBE": 1.23, "ωB97M-V on a cluster": 1.06}], "agreement": {"margin": 0.03, "all methods but CCSD(T) on a cluster and RPBE and ωB97M-V on a cluster": {"on_each_member's_sign": {"agree": 2, "disagree": 0}, "on_each_pair's_order": {"agree": 1, "disagree": 0}}, "all methods": {"on_each_member's_sign": {"agree": 2, "disagree": 0}, "on_each_pair's_order": {"agree": 1, "disagree": 0}}, "HSE06-D3(BJ) against r²SCAN+rVV10": {"on_each_member's_sign": {"agree": 2, "disagree": 0}, "on_each_pair's_order": {"agree": 1, "disagree": 0}, "mean_difference": 0.145, "mean_absolute_difference_as_percent_of_the_mean_size": 14.9, "mean_absolute_difference_in_changes_between_members_as_percent_of_their_mean_size": 33.3}, "rev-vdW-DF2 against r²SCAN+rVV10": {"on_each_member's_sign": {"agree": 2, "disagree": 0}, "on_each_pair's_order": {"agree": 1, "disagree": 0}, "mean_difference": -0.04, "mean_absolute_difference_as_percent_of_the_mean_size": 4.1, "mean_absolute_difference_in_changes_between_members_as_percent_of_their_mean_size": 66.7}, "CCSD(T) on a cluster against r²SCAN+rVV10": {"on_each_member's_sign": {"agree": 2, "disagree": 0}, "on_each_pair's_order": {"agree": 1, "disagree": 0}, "mean_difference": 0.295, "mean_absolute_difference_as_percent_of_the_mean_size": 30.3, "mean_absolute_difference_in_changes_between_members_as_percent_of_their_mean_size": 122.2}, "RPBE against r²SCAN+rVV10": {"on_each_member's_sign": {"agree": 2, "disagree": 0}, "on_each_pair's_order": {"agree": 1, "disagree": 0}, "mean_difference": 0.525, "mean_absolute_difference_as_percent_of_the_mean_size": 53.8, "mean_absolute_difference_in_changes_between_members_as_percent_of_their_mean_size": 500.0}, "ωB97M-V on a cluster against r²SCAN+rVV10": {"on_each_member's_sign": {"agree": 2, "disagree": 0}, "on_each_pair's_order": {"agree": 1, "disagree": 0}, "mean_difference": 0.16, "mean_absolute_difference_as_percent_of_the_mean_size": 16.4, "mean_absolute_difference_in_changes_between_members_as_percent_of_their_mean_size": 66.7}}}, {"quantity": "the largest rise on the whole way from the reactants to the products, any desorption included, in eV", "methods_and_checks": ["Plane-wave PAW DFT on slabs in VASP 6.6.1, with no zero-point terms. A learned potential proposed the structures, r²SCAN+rVV10 converged them, and any other method is a single point on those. Where 17 saddles from the same search were set against experiments, mostly for small molecules on silicon and metals, r²SCAN+rVV10's energy from the gas was off by 0.38 eV on average (70% of their mean size), and too low in 16. Against seven measured activation energies of eliminations from silanes, halodisilanes and germanes in the gas, r²SCAN+rVV10 with zero-point terms was off by 0.18 eV on average (8%), and missed our mark on the changes between like reactions (0.28 eV off, or about 100% of their mean size). On those molecules ωB97M-V (7%) and CCSD(T) (5%) met our marks. The highest step of one atom's removal didn't predict the measured activation energies of eight whole etches of Si and SiO₂, and missed our mark. Three of those, all by halogens or their atoms, had a stage for which no path to a stable product was found, and the other five were off by 0.8 eV on average (about 80%). These checks, and any counts of repeated searches, are from calculations in our DFT code, another code. The quickest 26 of 28 steps that were searched afresh in both codes had the same sort of outcome, though in one a search found only a part of the path. Their r²SCAN+rVV10 barriers and other energies differed by a mean 0.018 eV (under 2%), and by at most 0.05 eV but for two reaction energies (0.13 and 0.28 eV), whose searches probably found different products. The other 2 weren't compared. RPBE has no dispersion term, so can put a state that dispersion binds, as it does a large adsorbed molecule, far too high. The methods' agreement is therefore also counted without it. A value “on a cluster” is a hybrid's on the slab, corrected to the named method on a cluster that is cut from it, and so isn't independent of that hybrid's."], "members": [{"member": "H₂O", "note": "Its own record lists a doubt. Its layer is crowded, and the value includes that strain or its relief.", "r²SCAN+rVV10": 1.02, "CCSD(T) on a cluster": 1.37, "HSE06-D3(BJ)": 1.18, "rev-vdW-DF2": 1.01, "RPBE": 1.77, "ωB97M-V on a cluster": 1.21}, {"member": "none", "note": "Its own record lists a doubt. Its layer is crowded, and the value includes that strain or its relief.", "r²SCAN+rVV10": 0.93, "CCSD(T) on a cluster": 1.17, "HSE06-D3(BJ)": 1.06, "rev-vdW-DF2": 0.86, "RPBE": 1.28, "ωB97M-V on a cluster": 1.06}], "agreement": {"margin": 0.03, "all methods but CCSD(T) on a cluster and RPBE and ωB97M-V on a cluster": {"on_each_member's_sign": {"agree": 2, "disagree": 0}, "on_each_pair's_order": {"agree": 1, "disagree": 0}}, "all methods": {"on_each_member's_sign": {"agree": 2, "disagree": 0}, "on_each_pair's_order": {"agree": 1, "disagree": 0}}, "HSE06-D3(BJ) against r²SCAN+rVV10": {"on_each_member's_sign": {"agree": 2, "disagree": 0}, "on_each_pair's_order": {"agree": 1, "disagree": 0}, "mean_difference": 0.145, "mean_absolute_difference_as_percent_of_the_mean_size": 14.9, "mean_absolute_difference_in_changes_between_members_as_percent_of_their_mean_size": 33.3}, "rev-vdW-DF2 against r²SCAN+rVV10": {"on_each_member's_sign": {"agree": 2, "disagree": 0}, "on_each_pair's_order": {"agree": 1, "disagree": 0}, "mean_difference": -0.04, "mean_absolute_difference_as_percent_of_the_mean_size": 4.1, "mean_absolute_difference_in_changes_between_members_as_percent_of_their_mean_size": 66.7}, "CCSD(T) on a cluster against r²SCAN+rVV10": {"on_each_member's_sign": {"agree": 2, "disagree": 0}, "on_each_pair's_order": {"agree": 1, "disagree": 0}, "mean_difference": 0.295, "mean_absolute_difference_as_percent_of_the_mean_size": 30.3, "mean_absolute_difference_in_changes_between_members_as_percent_of_their_mean_size": 122.2}, "RPBE against r²SCAN+rVV10": {"on_each_member's_sign": {"agree": 2, "disagree": 0}, "on_each_pair's_order": {"agree": 1, "disagree": 0}, "mean_difference": 0.55, "mean_absolute_difference_as_percent_of_the_mean_size": 56.4, "mean_absolute_difference_in_changes_between_members_as_percent_of_their_mean_size": 444.4}, "ωB97M-V on a cluster against r²SCAN+rVV10": {"on_each_member's_sign": {"agree": 2, "disagree": 0}, "on_each_pair's_order": {"agree": 1, "disagree": 0}, "mean_difference": 0.16, "mean_absolute_difference_as_percent_of_the_mean_size": 16.4, "mean_absolute_difference_in_changes_between_members_as_percent_of_their_mean_size": 66.7}}}, {"quantity": "the saddle's energy from the gas, in eV", "methods_and_checks": ["Plane-wave PAW DFT on slabs in VASP 6.6.1, with no zero-point terms. A learned potential proposed the structures, r²SCAN+rVV10 converged them, and any other method is a single point on those. Where 17 saddles from the same search were set against experiments, mostly for small molecules on silicon and metals, r²SCAN+rVV10's energy from the gas was off by 0.38 eV on average (70% of their mean size), and too low in 16. Against seven measured activation energies of eliminations from silanes, halodisilanes and germanes in the gas, r²SCAN+rVV10 with zero-point terms was off by 0.18 eV on average (8%), and missed our mark on the changes between like reactions (0.28 eV off, or about 100% of their mean size). On those molecules ωB97M-V (7%) and CCSD(T) (5%) met our marks. The highest step of one atom's removal didn't predict the measured activation energies of eight whole etches of Si and SiO₂, and missed our mark. Three of those, all by halogens or their atoms, had a stage for which no path to a stable product was found, and the other five were off by 0.8 eV on average (about 80%). These checks, and any counts of repeated searches, are from calculations in our DFT code, another code. The quickest 26 of 28 steps that were searched afresh in both codes had the same sort of outcome, though in one a search found only a part of the path. Their r²SCAN+rVV10 barriers and other energies differed by a mean 0.018 eV (under 2%), and by at most 0.05 eV but for two reaction energies (0.13 and 0.28 eV), whose searches probably found different products. The other 2 weren't compared. RPBE has no dispersion term, so can put a state that dispersion binds, as it does a large adsorbed molecule, far too high. The methods' agreement is therefore also counted without it. A value “on a cluster” is a hybrid's on the slab, corrected to the named method on a cluster that is cut from it, and so isn't independent of that hybrid's."], "members": [{"member": "H₂O", "note": "Its own record lists a doubt. Its layer is crowded, and the value includes that strain or its relief.", "r²SCAN+rVV10": 0.39, "CCSD(T) on a cluster": 0.83, "HSE06-D3(BJ)": 0.6, "rev-vdW-DF2": 0.45, "RPBE": 1.64, "ωB97M-V on a cluster": 0.65}, {"member": "none", "note": "Its own record lists a doubt. Its layer is crowded, and the value includes that strain or its relief.", "r²SCAN+rVV10": 0.73, "CCSD(T) on a cluster": 1.01, "HSE06-D3(BJ)": 0.88, "rev-vdW-DF2": 0.7, "RPBE": 1.28, "ωB97M-V on a cluster": 0.9}], "agreement": {"margin": 0.03, "all methods but CCSD(T) on a cluster and RPBE and ωB97M-V on a cluster": {"on_each_member's_sign": {"agree": 2, "disagree": 0}, "on_each_pair's_order": {"agree": 1, "disagree": 0}}, "all methods": {"on_each_member's_sign": {"agree": 2, "disagree": 0}, "on_each_pair's_order": {"agree": 0, "disagree": 1}}, "HSE06-D3(BJ) against r²SCAN+rVV10": {"on_each_member's_sign": {"agree": 2, "disagree": 0}, "on_each_pair's_order": {"agree": 1, "disagree": 0}, "mean_difference": 0.18, "mean_absolute_difference_as_percent_of_the_mean_size": 32.1, "mean_absolute_difference_in_changes_between_members_as_percent_of_their_mean_size": 17.6}, "rev-vdW-DF2 against r²SCAN+rVV10": {"on_each_member's_sign": {"agree": 2, "disagree": 0}, "on_each_pair's_order": {"agree": 1, "disagree": 0}, "mean_difference": 0.015, "mean_absolute_difference_as_percent_of_the_mean_size": 8.0, "mean_absolute_difference_in_changes_between_members_as_percent_of_their_mean_size": 26.5}, "CCSD(T) on a cluster against r²SCAN+rVV10": {"on_each_member's_sign": {"agree": 2, "disagree": 0}, "on_each_pair's_order": {"agree": 1, "disagree": 0}, "mean_difference": 0.36, "mean_absolute_difference_as_percent_of_the_mean_size": 64.3, "mean_absolute_difference_in_changes_between_members_as_percent_of_their_mean_size": 47.1}, "RPBE against r²SCAN+rVV10": {"on_each_member's_sign": {"agree": 2, "disagree": 0}, "on_each_pair's_order": {"agree": 0, "disagree": 1}, "mean_difference": 0.9, "mean_absolute_difference_as_percent_of_the_mean_size": 160.7, "mean_absolute_difference_in_changes_between_members_as_percent_of_their_mean_size": 205.9}, "ωB97M-V on a cluster against r²SCAN+rVV10": {"on_each_member's_sign": {"agree": 2, "disagree": 0}, "on_each_pair's_order": {"agree": 1, "disagree": 0}, "mean_difference": 0.215, "mean_absolute_difference_as_percent_of_the_mean_size": 38.4, "mean_absolute_difference_in_changes_between_members_as_percent_of_their_mean_size": 26.5}}}, {"quantity": "the adsorption energy, in eV", "methods_and_checks": ["Plane-wave PAW DFT on slabs in VASP 6.6.1, with no zero-point terms. A learned potential proposed the structures, r²SCAN+rVV10 converged them, and any other method is a single point on those. Where 17 saddles from the same search were set against experiments, mostly for small molecules on silicon and metals, r²SCAN+rVV10's energy from the gas was off by 0.38 eV on average (70% of their mean size), and too low in 16. Against seven measured activation energies of eliminations from silanes, halodisilanes and germanes in the gas, r²SCAN+rVV10 with zero-point terms was off by 0.18 eV on average (8%), and missed our mark on the changes between like reactions (0.28 eV off, or about 100% of their mean size). On those molecules ωB97M-V (7%) and CCSD(T) (5%) met our marks. The highest step of one atom's removal didn't predict the measured activation energies of eight whole etches of Si and SiO₂, and missed our mark. Three of those, all by halogens or their atoms, had a stage for which no path to a stable product was found, and the other five were off by 0.8 eV on average (about 80%). These checks, and any counts of repeated searches, are from calculations in our DFT code, another code. The quickest 26 of 28 steps that were searched afresh in both codes had the same sort of outcome, though in one a search found only a part of the path. Their r²SCAN+rVV10 barriers and other energies differed by a mean 0.018 eV (under 2%), and by at most 0.05 eV but for two reaction energies (0.13 and 0.28 eV), whose searches probably found different products. The other 2 weren't compared. RPBE has no dispersion term, so can put a state that dispersion binds, as it does a large adsorbed molecule, far too high. The methods' agreement is therefore also counted without it. A value “on a cluster” is a hybrid's on the slab, corrected to the named method on a cluster that is cut from it, and so isn't independent of that hybrid's."], "members": [{"member": "H₂O", "note": "Its own record lists a doubt. Its layer is crowded, and the value includes that strain or its relief.", "r²SCAN+rVV10": -0.63, "CCSD(T) on a cluster": -0.54, "HSE06-D3(BJ)": -0.58, "rev-vdW-DF2": -0.57, "RPBE": -0.13, "ωB97M-V on a cluster": -0.56}, {"member": "none", "note": "Its own record lists a doubt. Its layer is crowded, and the value includes that strain or its relief.", "r²SCAN+rVV10": -0.2, "CCSD(T) on a cluster": -0.16, "HSE06-D3(BJ)": -0.17, "rev-vdW-DF2": -0.16, "RPBE": 0.05, "ωB97M-V on a cluster": -0.16}], "agreement": {"margin": 0.03, "all methods but CCSD(T) on a cluster and RPBE and ωB97M-V on a cluster": {"on_each_member's_sign": {"agree": 2, "disagree": 0}, "on_each_pair's_order": {"agree": 1, "disagree": 0}}, "all methods": {"on_each_member's_sign": {"agree": 1, "disagree": 1}, "on_each_pair's_order": {"agree": 1, "disagree": 0}}, "HSE06-D3(BJ) against r²SCAN+rVV10": {"on_each_member's_sign": {"agree": 2, "disagree": 0}, "on_each_pair's_order": {"agree": 1, "disagree": 0}, "mean_difference": 0.04, "mean_absolute_difference_as_percent_of_the_mean_size": 9.6, "mean_absolute_difference_in_changes_between_members_as_percent_of_their_mean_size": 4.7}, "rev-vdW-DF2 against r²SCAN+rVV10": {"on_each_member's_sign": {"agree": 2, "disagree": 0}, "on_each_pair's_order": {"agree": 1, "disagree": 0}, "mean_difference": 0.05, "mean_absolute_difference_as_percent_of_the_mean_size": 12.0, "mean_absolute_difference_in_changes_between_members_as_percent_of_their_mean_size": 4.7}, "CCSD(T) on a cluster against r²SCAN+rVV10": {"on_each_member's_sign": {"agree": 2, "disagree": 0}, "on_each_pair's_order": {"agree": 1, "disagree": 0}, "mean_difference": 0.065, "mean_absolute_difference_as_percent_of_the_mean_size": 15.7, "mean_absolute_difference_in_changes_between_members_as_percent_of_their_mean_size": 11.6}, "RPBE against r²SCAN+rVV10": {"on_each_member's_sign": {"agree": 1, "disagree": 1}, "on_each_pair's_order": {"agree": 1, "disagree": 0}, "mean_difference": 0.375, "mean_absolute_difference_as_percent_of_the_mean_size": 90.4, "mean_absolute_difference_in_changes_between_members_as_percent_of_their_mean_size": 58.1}, "ωB97M-V on a cluster against r²SCAN+rVV10": {"on_each_member's_sign": {"agree": 2, "disagree": 0}, "on_each_pair's_order": {"agree": 1, "disagree": 0}, "mean_difference": 0.055, "mean_absolute_difference_as_percent_of_the_mean_size": 13.3, "mean_absolute_difference_in_changes_between_members_as_percent_of_their_mean_size": 7.0}}}, {"quantity": "the reaction energy, in eV", "methods_and_checks": ["Plane-wave PAW DFT on slabs in VASP 6.6.1, with no zero-point terms. A learned potential proposed the structures, r²SCAN+rVV10 converged them, and any other method is a single point on those. Where 17 saddles from the same search were set against experiments, mostly for small molecules on silicon and metals, r²SCAN+rVV10's energy from the gas was off by 0.38 eV on average (70% of their mean size), and too low in 16. Against seven measured activation energies of eliminations from silanes, halodisilanes and germanes in the gas, r²SCAN+rVV10 with zero-point terms was off by 0.18 eV on average (8%), and missed our mark on the changes between like reactions (0.28 eV off, or about 100% of their mean size). On those molecules ωB97M-V (7%) and CCSD(T) (5%) met our marks. The highest step of one atom's removal didn't predict the measured activation energies of eight whole etches of Si and SiO₂, and missed our mark. Three of those, all by halogens or their atoms, had a stage for which no path to a stable product was found, and the other five were off by 0.8 eV on average (about 80%). These checks, and any counts of repeated searches, are from calculations in our DFT code, another code. The quickest 26 of 28 steps that were searched afresh in both codes had the same sort of outcome, though in one a search found only a part of the path. Their r²SCAN+rVV10 barriers and other energies differed by a mean 0.018 eV (under 2%), and by at most 0.05 eV but for two reaction energies (0.13 and 0.28 eV), whose searches probably found different products. The other 2 weren't compared. RPBE has no dispersion term, so can put a state that dispersion binds, as it does a large adsorbed molecule, far too high. The methods' agreement is therefore also counted without it. A value “on a cluster” is a hybrid's on the slab, corrected to the named method on a cluster that is cut from it, and so isn't independent of that hybrid's. A relay comes back unchanged, so it can't change this energy. Any differences here only show which forms of the surface and the product each case's search found."], "members": [{"member": "H₂O", "note": "Its own record lists a doubt. Its layer is crowded, and the value includes that strain or its relief.", "r²SCAN+rVV10": -0.1, "CCSD(T) on a cluster": 0.11, "HSE06-D3(BJ)": 0.24, "rev-vdW-DF2": 0.03, "RPBE": -0.44, "ωB97M-V on a cluster": 0.1}, {"member": "none", "note": "Its own record lists a doubt. Its layer is crowded, and the value includes that strain or its relief.", "r²SCAN+rVV10": -0.08, "CCSD(T) on a cluster": 0.11, "HSE06-D3(BJ)": 0.24, "rev-vdW-DF2": 0.05, "RPBE": -0.4, "ωB97M-V on a cluster": 0.11}], "agreement": {"margin": 0.03, "all methods but CCSD(T) on a cluster and RPBE and ωB97M-V on a cluster": {"on_each_member's_sign": {"agree": 0, "disagree": 2}, "on_each_pair's_order": {"agree": 0, "disagree": 0, "too_close_to_tell": 1}}, "all methods": {"on_each_member's_sign": {"agree": 0, "disagree": 2}, "on_each_pair's_order": {"agree": 0, "disagree": 0, "too_close_to_tell": 1}}, "HSE06-D3(BJ) against r²SCAN+rVV10": {"on_each_member's_sign": {"agree": 0, "disagree": 2}, "on_each_pair's_order": {"agree": 0, "disagree": 0, "too_close_to_tell": 1}, "mean_difference": 0.33, "mean_absolute_difference_as_percent_of_the_mean_size": 366.7, "mean_absolute_difference_in_changes_between_members_as_percent_of_their_mean_size": null}, "rev-vdW-DF2 against r²SCAN+rVV10": {"on_each_member's_sign": {"agree": 0, "disagree": 1, "too_close_to_tell": 1}, "on_each_pair's_order": {"agree": 0, "disagree": 0, "too_close_to_tell": 1}, "mean_difference": 0.13, "mean_absolute_difference_as_percent_of_the_mean_size": 144.4, "mean_absolute_difference_in_changes_between_members_as_percent_of_their_mean_size": null}, "CCSD(T) on a cluster against r²SCAN+rVV10": {"on_each_member's_sign": {"agree": 0, "disagree": 2}, "on_each_pair's_order": {"agree": 0, "disagree": 0, "too_close_to_tell": 1}, "mean_difference": 0.2, "mean_absolute_difference_as_percent_of_the_mean_size": 222.2, "mean_absolute_difference_in_changes_between_members_as_percent_of_their_mean_size": null}, "RPBE against r²SCAN+rVV10": {"on_each_member's_sign": {"agree": 2, "disagree": 0}, "on_each_pair's_order": {"agree": 0, "disagree": 0, "too_close_to_tell": 1}, "mean_difference": -0.33, "mean_absolute_difference_as_percent_of_the_mean_size": 366.7, "mean_absolute_difference_in_changes_between_members_as_percent_of_their_mean_size": null}, "ωB97M-V on a cluster against r²SCAN+rVV10": {"on_each_member's_sign": {"agree": 0, "disagree": 2}, "on_each_pair's_order": {"agree": 0, "disagree": 0, "too_close_to_tell": 1}, "mean_difference": 0.195, "mean_absolute_difference_as_percent_of_the_mean_size": 216.7, "mean_absolute_difference_in_changes_between_members_as_percent_of_their_mean_size": null}}}]}